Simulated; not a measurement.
{"formula": "MgMn2B6", "space_group": "Immm", "property": "magnetocrystalline anisotropy and orbital moments", "method": {"name": "r²SCAN with spin–orbit coupling, in the projected form, by second variation, summed by tetrahedra", "program": "dft", "known_error": "On 20 ferromagnetic metals in our tests, given their measured structures and orders, it had the measured easy direction for 16 and the anisotropy constant within a factor of two for 10, but another order can reverse its sign. r²SCAN has no unique form for spins that can tilt. On 60 random magnets with small cells, in the DFT code but with smearing, older PAW data and coarser k-meshes, the spin–orbit part in its multicollinear form, which we trust less, differed from the projected form's by a median of 21%, and had the other sign for 6. In the projected form, second variation came within 10% of self-consistent runs for 56 of the 58 of those that had both."}, "notes": ["The anisotropy is for 0 K, and includes the dipolar energy. We haven't tested the orbital moments against measurements.", "An element's sites are numbered as they come in the structure.", "The remaining notes are on the crystal's structure and ground state.", "r²SCAN can give a metal moments that are too large, or that the real one lacks, and can choose the wrong order."], "structure": {"cell": {"a": 2.998, "b": 6.515, "c": 8.163}, "sites": [["Mg", "2a", 0, 0, 0], ["Mn", "4j", 0.5, 0, 0.3404], ["B", "4h", 0, 0.14, 0.5], ["B", "8l", 0, 0.2367, 0.3047]], "relaxed_in": "r²SCAN", "starting_structure": "a calculated one from the Alexandria database"}, "values": {"anisotropy_constant_MJ_per_m3": 0.24, "anisotropy_energy_meV_per_magnetic_atom": 0.061, "easy_axis": "b", "hard_axis": "a", "direction_is_clear_of_the_k_point_error": true, "orbital_moments_μB": {"spins along b": {"Mn": 0.01, "B1": -0.002}, "spins along c": {"Mn": -0.004, "B1": -0.001}}}, "ground_state": {"method": "r²SCAN", "program": "dft", "energy_above_hull_meV_per_atom": 71, "magnetic_order": "antiferromagnetic"}, "notes_on_the_results": {"notes": ["In the calculated order, spins are parallel out to 3.00 Å, and opposed in all of the Mn–Mn pairs at 3.88 Å and in none at 3.97 Å. The real crystal's pattern can be another.", "Spin–orbit coupling is added to the collinear state by second variation. In r²SCAN the spin moments within atomic spheres are Mn ±1.93, B1 ±0.05 μB.", "The easiest direction is b. Spins along c cost 0.061 meV per magnetic atom more, and along a, the hardest, 0.110. The barrier between the first two is K = 0.244 MJ/m³, to within about 0.018 from the k-points and how they are summed.", "In meV per magnetic atom, the energy along c less that along b is made of +0.079 from spin–orbit coupling in second variation with smearing, +0.007 from removing the smearing and −0.026 from the dipolar fields between the atoms (without a sample's shape). Half the change in each element's spin–orbit energy is Mg +0.000, Mn +0.079, B +0.000. That splits what two elements cause together equally between them, and would add up to the first part if second order were exact.", "Orbital moments are means over a site's atoms, projected on orthogonalised (Löwdin) atomic orbitals, in second variation, and positive where parallel to the atom's spin.", "The dipolar part is summed over the spin density of the run without spin–orbit coupling. It leaves out each atom's field on itself, taking an atom to be all the points that lie nearest to it. With touching spheres as the atoms, it would be −0.029 meV per magnetic atom, in place of −0.026.", "In its projected form, r²SCAN sees the spin density only along the direction that is being tested, so a tilt of the spins away from that direction has no exchange field.", "The finest k-mesh has 2,592 points. The directions' energies are summed on it by tetrahedra, which have no smearing but converge more slowly with the k-mesh. The density, the spin and orbital moments and the elements' shares have a Gaussian smearing of 0.1 eV. The PAW data and the cutoff, of 528 eV, are the defaults of the DFT code."]}, "run_times": {"this_property": ["r²SCAN single point (18 atoms, 324 k-points, spin-polarised): 19 s on 4 vCPUs (Intel Xeon).", "NumPy and SciPy, dipolar sum over the spin density: 6 s on 4 vCPUs (Intel Xeon).", "r²SCAN single point with force-theorem magnetic anisotropy, continued from the converged state (18 atoms, 324 k-points, 2,592-point k-mesh for the non-self-consistent bands, spin-polarised): 6.2 min on 4 vCPUs (Intel Xeon).", "Together these used 26 vCPU-minutes."]}}